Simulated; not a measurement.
{"conductor": "Al3Sc (L12)", "boundary": "Σ3 (112)[1-10] symmetric tilt boundary", "disorientation_deg": 60.0, "guest": "N as an interstitial", "series": ["The resistance that guests add to the Σ3 (112)[1-10] symmetric tilt boundary of Al3Sc (L12)", "The resistance that N adds to conductors' grain boundaries"], "method": "Landauer transmission at zero bias between two semi-infinite perfect crystals, from plane-wave PAW DFT in our DFT code, in r²SCAN, PBEsol and LAK (the meta-GGA of Lebeda, Aschebrock and Kümmel), all on one structure. The junction's potential comes from a slab of 237 atoms, with about 15 Å or more of each crystal, k-points that span 38 Å or more, a Gaussian smearing of 0.1 eV and no search for lower electronic states. Each crystal's potential comes from a bulk run of its own. The plane waves fade out smoothly around 510 eV in r²SCAN, 480 eV in PBEsol and 570 eV in LAK. The conductance per area, G, is averaged over the electrons' energies at 300 K, with the atoms at rest, and is summed over 386 inequivalent k-points in r²SCAN, which the program refined. With G₁ and G₂ the perfect crystals' ballistic conductances, the specific resistance is 1/G − (1/G₁ + 1/G₂)/2, a formula that takes the arriving electrons' directions to be randomised. 1 fΩ m² is 10⁻¹⁵ Ω m². Those sizes and methods are of the cell with 1.22 guests per nm². The clean boundary has the same cutoffs, in its own repeat.", "structure_found_by": "The clean boundary is flat, ordered and at 0 K. 9,263 trials on interatomic potentials, ranked by the learned potential PET-MAD, proposed its forms, at the crystal's own composition. r²SCAN relaxed the best in a periodic bicrystal, whose boundaries are about 13 Å apart, and this is the lowest that ended soundly, or the simplest that ties with it. It was then set between two perfect crystals at r²SCAN's lattice, which were held at the offset of that bicrystal's grains, and r²SCAN relaxed the 19 Å between them again, in a slab with about 7 Å or more of each. At 0.61 guests per nm², a learned potential proposed the guest's sites, r²SCAN relaxed 6 of them, and the lowest sound one was taken. Each denser cell starts from that site in a smaller repeat, with no new search, so it needn't be the lowest form at its coverage, and whether it would form wasn't calculated. Every cell was relaxed as a bicrystal with guests at one of its two boundaries, whose grains could part and slide, and then between perfect crystals as the clean one was. The guests are an ordered array, and not a random one. The dilute guest had no moment over 0.1 μB, so no cell has spin.", "tests": "On 15 ordered grain boundaries in 11 conductors, 25 Å of each crystal in the slab changed the resistance by at most 0.5%. Relaxing a region about 10 Å thicker around each of those boundaries changed its resistance by at most 2%. As a second code, SIESTA with TBtrans repeated 200 of our smaller ordered boundaries in PBEsol, on the same structures and by the same formula. Of those, 95 had a guest, and 183 were drawn at random. It gave no result on 2 more. Our DFT code's whole resistance differed from SIESTA's by a median 1.3%, and by at most 20%. In seven null tests, in which the guest was the host's own atom in a shaken supercell, the resistance came within 1.5% of the clean boundary's, and our margin for a real change is twice that. Without the refined run, what the guests add in the main method moved by a median 0.2% of the clean boundary's resistance, and by at most 3%, in 51 cells of 19 cases. A null test at copper's coherent twin was then 3.6% off, so without that run the margin is 7% at a boundary that reflects under a tenth.", "lab_check": "We found no usable measurement of what a known amount of an impurity adds to a boundary's resistance. On elemental metals' clean boundaries this method missed its lab check, as in earlier studies, since real polycrystals resisted up to several times as much.", "the_dilute_site": {"about": "In r²SCAN, PBEsol and RPBE, on r²SCAN's structures, scaled to each method's lattice, at a fixed length and at 0 K. A negative energy favours the boundary over the guest's lowest such site in the bulk. In 20 tests, twice the area moved such an energy by about 0.04 eV on average (3 to 6% of the mean size), and by 0.2 eV at most. The lab check above isn't of these energies.", "sort": "an added atom", "distance_from_the_boundary's_plane_A": 1.8, "segregation_energy_eV": {"r²SCAN": -0.98, "PBEsol": -0.88, "RPBE": -0.84}}, "by_coverage": [{"guests_per_nm2": 0.61, "guests'_spacing_along_their_rows_and_between_those_A": [13.6, 12.1], "doubts": ["Some of these results are doubtful; see the notes after them."], "results": {"r²SCAN": {"specific_resistance_fOhm_m2": 1.9, "conductance_per_fOhm_m2": 0.2719, "perfect_crystal's_ballistic_conductance_per_fOhm_m2": 0.562, "percent_of_channels_reflected": 51.7, "program's_estimate_of_the_k_sum's_error_in_the_conductance_percent": 0.7}, "PBEsol": {"specific_resistance_fOhm_m2": 1.85, "conductance_per_fOhm_m2": 0.276, "perfect_crystal's_ballistic_conductance_per_fOhm_m2": 0.564, "percent_of_channels_reflected": 51.1, "program's_estimate_of_the_k_sum's_error_in_the_conductance_percent": 0.8}, "LAK": {"specific_resistance_fOhm_m2": 1.91, "conductance_per_fOhm_m2": 0.2712, "perfect_crystal's_ballistic_conductance_per_fOhm_m2": 0.561, "percent_of_channels_reflected": 51.7, "program's_estimate_of_the_k_sum's_error_in_the_conductance_percent": 0.7}}, "clean_boundary's_specific_resistance_fOhm_m2": {"r²SCAN": 1.78, "PBEsol": 1.74, "LAK": 1.77}, "added_resistance_fOhm_m2": {"r²SCAN": 0.12, "PBEsol": 0.11, "LAK": 0.13}, "added_as_percent_of_the_clean": {"r²SCAN": 7, "PBEsol": 7, "LAK": 7}, "agreement": "All 3 methods with a value have it raise the resistance, by 7%.", "in_r²SCAN": {"guest's_neighbours_within_1.25_times_its_shortest_bonds_A": {"Al": [1.95, 1.95, 2.02], "Sc": [2.16, 2.22, 2.39]}, "widening_over_the_clean_boundary_A": 0.0, "grains'_slide_from_the_start_A": 0.01, "largest_change_in_a_distance_under_3.5_A_from_the_start_A": 0.01, "guest's_Bader_charge_e": "left out, as the program doubted its basins"}, "notes_on_the_results": {"doubts": ["In r²SCAN and PBEsol and LAK this cell or the clean one lacks the second, refined self-consistent run, so their difference is less sure.", "In the transmission's longer slab r²SCAN leaves a force of 0.11 eV/Å on a relaxed atom."]}}, {"guests_per_nm2": 1.22, "guests'_spacing_along_their_rows_and_between_those_A": [7.1, 11.6], "doubts": ["Some of these results are doubtful; see the notes after them."], "results": {"r²SCAN": {"specific_resistance_fOhm_m2": 1.97, "conductance_per_fOhm_m2": 0.2668, "perfect_crystal's_ballistic_conductance_per_fOhm_m2": 0.562, "percent_of_channels_reflected": 52.5, "program's_estimate_of_the_k_sum's_error_in_the_conductance_percent": 1.0}, "PBEsol": {"specific_resistance_fOhm_m2": 1.93, "conductance_per_fOhm_m2": 0.2703, "perfect_crystal's_ballistic_conductance_per_fOhm_m2": 0.565, "percent_of_channels_reflected": 52.1, "program's_estimate_of_the_k_sum's_error_in_the_conductance_percent": 0.9}, "LAK": {"specific_resistance_fOhm_m2": 1.98, "conductance_per_fOhm_m2": 0.2657, "perfect_crystal's_ballistic_conductance_per_fOhm_m2": 0.561, "percent_of_channels_reflected": 52.6, "program's_estimate_of_the_k_sum's_error_in_the_conductance_percent": 1.0}}, "clean_boundary's_specific_resistance_fOhm_m2": {"r²SCAN": 1.78, "PBEsol": 1.74, "LAK": 1.77}, "added_resistance_fOhm_m2": {"r²SCAN": 0.19, "PBEsol": 0.19, "LAK": 0.21}, "added_as_percent_of_the_clean": {"r²SCAN": 11, "PBEsol": 11, "LAK": 12}, "agreement": "All 3 methods with a value have it raise the resistance, by 11% to 12%.", "in_r²SCAN": {"guest's_neighbours_within_1.25_times_its_shortest_bonds_A": {"Al": [1.95, 1.95, 2.02], "Sc": [2.16, 2.23, 2.39]}, "widening_over_the_clean_boundary_A": -0.01, "grains'_slide_from_the_start_A": 0.04, "largest_change_in_a_distance_under_3.5_A_from_the_start_A": 0.07, "guest's_Bader_charge_e": "left out, as the program doubted its basins"}, "notes_on_the_results": {"doubts": ["In r²SCAN and PBEsol and LAK this cell or the clean one lacks the second, refined self-consistent run, so their difference is less sure.", "In the transmission's longer slab r²SCAN leaves a force of 0.11 eV/Å on a relaxed atom."]}}], "the_boundary": {"about": "In r²SCAN, for the clean boundary in the periodic bicrystal. A bond joins unlike atoms within 3.61 Å. An atom is disturbed if its neighbours lie, as a root mean square, over a tenth of the shortest bond from their places in either grain.", "lattice_constants_A": [4.087, 4.087, 4.087], "energy_J_m2": 0.94, "excess_volume_A3_per_A2": 0.29, "repeat's_area_A2": 81.8, "the_boundary's_plane_is": "no mirror or glide plane", "disturbed_atoms_per_nm2": 31.8, "net_bonds_missing_per_nm2": 4.9, "shortest_distances_A": {"bicrystal": {"Al–Al": 2.67, "Al–Sc": 2.76, "Sc–Sc": 3.05}, "bulk": {"Al–Al": 2.89, "Al–Sc": 2.89, "Sc–Sc": 4.09}}}, "structure_at_1.22_guests_per_nm2": {"guest's_place_among_the_atoms_between_counted_from_0": 52, "repeat_in_the_plane_A": [[11.5587, 0.0, 0.0], [0.0, 7.0782, 0.0]], "lower_crystal": {"fills_the_heights_below_A": 3.11, "vectors_A": [[5.7793, 0.0, 0.0], [0.0, 7.0782, 0.0], [-2.8897, 2.3594, 1.6684]], "atoms_A": [["Sc", 5.78, 2.25, 6.029], ["Al", 4.335, 2.25, 8.532], ["Al", 7.225, 2.25, 8.532], ["Al", 5.78, 4.61, 7.697]]}, "atoms_between_A": [["Al", 1.449, 2.254, 3.523], ["Al", 4.33, 2.253, 3.524], ["Al", 7.231, 2.253, 3.524], ["Al", 10.111, 2.254, 3.524], ["Al", 0.001, 6.961, 4.369], ["Al", 5.78, 6.957, 4.364], ["Sc", 8.674, 6.962, 4.355], ["Sc", 2.888, 6.963, 4.355], ["Al", 10.121, 4.613, 5.212], ["Al", 1.441, 4.613, 5.21], ["Al", 4.337, 4.606, 5.206], ["Al", 7.225, 4.604, 5.207], ["Al", 8.676, 2.25, 6.011], ["Al", 2.887, 2.249, 6.012], ["Sc", 5.78, 2.236, 6.02], ["Sc", 0.003, 2.251, 6.021], ["Al", 4.327, 6.941, 6.855], ["Al", 7.235, 6.941, 6.855], ["Al", 1.443, 6.953, 6.874], ["Al", 10.123, 6.952, 6.874], ["Al", 5.781, 4.585, 7.737], ["Al", 0.001, 4.613, 7.751], ["Sc", 2.894, 4.598, 7.756], ["Sc", 8.671, 4.6, 7.762], ["Al", 7.228, 2.213, 8.468], ["Al", 4.33, 2.215, 8.474], ["Al", 10.124, 2.238, 8.488], ["Al", 1.435, 2.24, 8.49], ["Sc", 5.784, 6.937, 9.322], ["Al", 2.906, 6.938, 9.366], ["Al", 8.661, 6.934, 9.384], ["Sc", 0.006, 6.983, 9.414], ["Al", 1.496, 4.677, 10.389], ["Al", 10.067, 4.675, 10.396], ["Al", 4.354, 4.645, 10.462], ["Al", 7.205, 4.649, 10.475], ["Sc", 8.658, 2.25, 10.836], ["Sc", 2.876, 2.25, 10.853], ["Al", 5.779, 2.228, 10.875], ["Al", 11.544, 2.358, 10.969], ["Al", 4.367, 6.977, 11.89], ["Al", 1.572, 6.956, 11.896], ["Al", 7.21, 6.968, 11.907], ["Al", 9.994, 6.995, 11.928], ["Sc", 0.036, 4.776, 13.031], ["Al", 4.409, 2.443, 13.124], ["Al", 7.154, 2.45, 13.145], ["Al", 1.465, 2.334, 13.204], ["Al", 10.021, 2.336, 13.214], ["Sc", 3.003, 4.878, 13.575], ["Sc", 8.605, 4.84, 13.658], ["Al", 5.812, 4.967, 13.656], ["N", 1.491, 3.709, 14.592], ["Al", 1.358, 0.089, 14.601], ["Al", 4.373, 0.138, 14.635], ["Al", 10.162, 0.004, 14.647], ["Al", 7.172, 0.133, 14.659], ["Al", 2.871, 2.551, 15.5], ["Al", 8.607, 2.502, 15.543], ["Sc", 5.737, 2.526, 15.564], ["Sc", 11.492, 2.455, 15.572], ["Al", 1.346, 4.883, 16.142], ["Al", 10.052, 4.854, 16.246], ["Al", 7.184, 4.881, 16.262], ["Al", 4.328, 4.892, 16.272], ["Sc", 2.836, 0.12, 17.112], ["Al", 5.734, 0.124, 17.139], ["Al", 11.502, 0.088, 17.13], ["Sc", 8.631, 0.116, 17.164], ["Al", 1.413, 2.464, 17.996], ["Al", 4.294, 2.489, 18.009], ["Al", 7.183, 2.477, 18.01], ["Al", 10.054, 2.463, 18.012], ["Sc", 11.523, 4.82, 18.759], ["Al", 2.858, 4.816, 18.776], ["Al", 8.631, 4.832, 18.802], ["Sc", 5.743, 4.844, 18.795], ["Al", 4.292, 0.107, 19.645], ["Al", 1.409, 0.088, 19.629], ["Al", 10.074, 0.098, 19.653], ["Al", 7.182, 0.11, 19.66], ["Al", 5.737, 2.473, 20.493], ["Al", 11.516, 2.474, 20.485], ["Sc", 8.629, 2.471, 20.489], ["Sc", 2.846, 2.467, 20.472], ["Al", 7.189, 4.837, 21.317], ["Al", 4.284, 4.839, 21.309], ["Al", 1.409, 4.83, 21.307], ["Al", 10.073, 4.832, 21.314], ["Al", 8.632, 0.111, 22.155], ["Al", 2.851, 0.109, 22.151], ["Sc", 11.523, 0.111, 22.145], ["Sc", 5.74, 0.112, 22.154]], "upper_crystal": {"fills_the_heights_above_A": 22.575, "vectors_A": [[-5.7793, 0.0, 0.0], [0.0, -7.0782, 0.0], [2.8897, -2.3594, 1.6684]], "atoms_A": [["Sc", 5.739, 4.839, 18.822], ["Al", 7.184, 4.839, 21.324], ["Al", 4.294, 4.839, 21.324], ["Al", 5.739, 2.479, 20.49]]}}, "run_times": ["r²SCAN relaxation between two leads, in our DFT code (156 atoms): 12 s on one H200.", "r²SCAN relaxation of a bicrystal and its third vector, in our DFT code, 4 runs (120 to 241 atoms): 94 to 141 s each on 32 vCPUs (AMD EPYC, AMD EPYC 9755, Intel Xeon).", "r²SCAN relaxation between two leads, in our DFT code, 2 runs (157 to 313 atoms): 100 to 781 s each on 32 vCPUs (AMD EPYC, Intel Xeon).", "r²SCAN transmission in our DFT code (473 atoms): 2,846 s on one H100.", "PBEsol transmission in our DFT code (473 atoms): 2,494 s on one H100.", "LAK transmission in our DFT code (473 atoms): 3,814 s on one H100.", "r²SCAN transmission in our DFT code, 2 runs (236 to 237 atoms): 2,296 to 4,586 s each on 32 vCPUs (AMD EPYC, AMD EPYC 9755).", "PBEsol transmission in our DFT code, 2 runs (236 to 237 atoms): 2,685 to 5,324 s each on 32 vCPUs (AMD EPYC 9755, Intel Xeon).", "LAK transmission in our DFT code, 2 runs (236 to 237 atoms): 2,764 to 7,174 s each on 32 vCPUs (AMD EPYC, Intel Xeon)."]}